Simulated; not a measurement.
{"material": "monolayer GeS on RuO₂(110)", "family": "contacts to monolayer semiconductors", "design": {"channel": "GeS", "contact": "RuO2", "face": null}, "system": "monolayer GeS on RuO₂(110)", "channel": "GeS", "contact": "RuO₂", "contact_structure": "rutile", "contact_face": "(110)", "method": "One unstrained sheet on a slab of the contact, relaxed in r²SCAN+rVV10 by our DFT code, with 0.1 eV of Gaussian smearing, from a structure that the learned potential PET-MAD had chosen and relaxed. The free sheet's HSE06 band edges, with spin–orbit shifts from r²SCAN in VASP, are placed by the electrostatic potential at the sheet's innermost atoms. The values are the cells' weighted mean.", "check_against_measurements": {"summary": "Against published spectra of 18 monolayers on clean conductors (such as those of Bruix et al.), hole barriers were 0.20 eV off (root mean square, and 0.64 at worst), and the change from one channel to another 0.13 eV off, while three monolayer transistors' electron barriers (Xing et al. and Liu et al.) were 0.16 to 0.63 eV under the calculated ones. The change from one contact to another is much less sure: in those spectra it was 0.23 eV off, no better than predicting no change (0.20), and in devices, mostly of thicker flakes that were calculated as one sheet, it was 0.34 eV off against 0.42, a gain that rests on one laboratory's series, with only 5 of 14 large calculated changes measured at half their size or more. One more measured contact gave no result, as its relaxation didn't settle. A later comparison, with one spectrum each of MoSSe, WSSe, PtTe₂, phosphorene, arsenene and PbI₂ (such as that of Sakano et al.), was worse: their hole barriers were 0.38 eV off (0.73 for phosphorene), and a change of channel 0.41 eV, against 0.73 for predicting none. Beyond those, only the dichalcogenides of Mo and W, PtSe₂, InSe and GaSe were compared. The other properties, the metallic compounds and most of the other contacts weren't.", "properties": {"electron barrier": {"bar": "missed, with an error of 0.23 eV in a change of contact in spectra, against 0.20 for predicting no change, though it met the bar in devices and, over all the spectra, for a change of channel", "least_change_taken_as_resolved": "0.45 eV"}, "hole barrier": {"bar": "missed, with an error of 0.23 eV in a change of contact in spectra, against 0.20 for predicting no change, though it met the bar in devices and, over all the spectra, for a change of channel", "least_change_taken_as_resolved": "0.45 eV"}}, "failed": {"a barrier's change between two contacts, against spectra": "an error in a change of 0.23 eV, against a bar of 0.40 and 0.20 for predicting no change, though it beat that against devices"}}, "limits": "This is an ideal, clean and static contact to an undoped sheet, unlike a metal that is evaporated straight onto one. The free sheet's edges are moved rigidly, which leaves out the contact's screening of the gap and the mixing of their states. Barriers read from transistors can be far lower. Only pure Fe, Co and Ni have spin, and no charge density wave is looked for. The sheet can shift one thin slab's work function by up to about 0.3 eV.", "caution": "Some of these results are doubtful; see the notes after them.", "definitions": "The electron barrier is the sheet's conduction edge less the Fermi level, and the hole barrier the Fermi level less its valence edge. The spacing is between the two facing planes of atoms. The work of separation parts the two without letting either relax.", "free_sheet": {"structure": "puckered", "lattice_A": [3.532, 4.607], "ionisation_energy_eV": 5.555, "electron_affinity_eV": 3.155}, "values": {"electron_barrier_eV": 1.541, "hole_barrier_eV": 0.858, "work_function_of_slab_underside_eV": 5.475, "vacuum_level_change_on_adding_sheet_eV": -0.766, "rigid_work_of_separation_J_per_m2": 1.831, "spacing_between_outer_planes_A": 1.607}, "cells": [{"contact_thickness": "9 planes", "contact_strains": [0.007, -0.0111], "area_A2": 97.64, "weight": 0.5, "values": {"electron_barrier_eV": 1.546, "hole_barrier_eV": 0.853, "work_function_of_slab_underside_eV": 5.474, "vacuum_level_change_on_adding_sheet_eV": -0.759, "rigid_work_of_separation_J_per_m2": 1.85, "spacing_between_outer_planes_A": 1.602}, "largest_force_eV_per_A": 0.032, "structure_from_learned_potential": {"cell_A": [[7.065, 0.0, 0.0], [0.0, 13.82, 0.0], [0.0, 0.0, 27.321]], "symbols": ["Ge", "Ge", "S", "S", "Ge", "Ge", "S", "S", "Ge", "Ge", "S", "S", "Ge", "Ge", "S", "S", "Ge", "Ge", "S", "S", "Ge", "Ge", "S", "S", "O", "O", "O", "O", "O", "O", "O", "O", "O", "O", "O", "O", "O", "O", "O", "Ru", "Ru", "Ru", "Ru", "Ru", "Ru", "Ru", "Ru", "Ru", "Ru", "O", "O", "O", "O", "O", "O", "O", "O", "O", "O", "O", "O", "O", "O", "O", "O", "O", "O", "O", "O", "Ru", "Ru", "Ru", "Ru", "Ru", "Ru", "Ru", "Ru", "Ru", "Ru", "O", "O", "O", "O", "O", "O", "O", "O", "O", "O", "O", "O", "O", "O", "O", "O", "O", "O", "O", "O", "Ru", "Ru", "Ru", "Ru", "Ru", "Ru", "Ru", "Ru", "Ru", "Ru", "O", "O", "O", "O", "O"], "positions_A": [[6.181, -0.58, 17.384], [7.651, 1.931, 20.09], [5.844, 0.434, 19.46], [7.632, 2.431, 17.819], [5.846, 4.002, 17.151], [7.449, 6.607, 19.624], [5.782, 5.078, 19.936], [7.282, 7.17, 17.039], [5.614, 8.846, 17.153], [7.502, 11.265, 20.304], [5.862, 9.631, 19.499], [7.864, 11.916, 17.998], [9.404, 0.01, 17.372], [11.155, 2.052, 19.964], [9.502, 0.339, 19.775], [10.96, 2.603, 17.665], [9.188, 4.069, 17.125], [10.997, 6.541, 20.147], [9.235, 4.993, 19.329], [11.071, 7.311, 17.909], [9.238, 8.757, 17.336], [11.169, 11.128, 20.272], [9.386, 9.807, 20.32], [11.289, 12.254, 16.94], [5.733, 2.851, 15.644], [-0.105, -0.01, 15.884], [4.187, 5.447, 15.626], [2.831, 8.357, 15.671], [1.493, 11.058, 15.568], [4.613, 0.55, 14.511], [6.025, 11.569, 14.506], [3.23, 3.272, 14.447], [1.814, 6.074, 14.478], [0.381, 8.845, 14.461], [1.059, 2.199, 14.517], [2.434, 13.272, 14.482], [6.714, 4.989, 14.502], [5.288, 7.713, 14.502], [3.872, 10.489, 14.447], [6.357, 1.392, 14.452], [0.698, 12.388, 14.457], [4.947, 4.167, 14.402], [3.553, 6.873, 14.464], [2.116, 9.698, 14.398], [2.829, 1.359, 14.39], [4.233, 12.418, 14.499], [1.456, 4.148, 14.486], [0.03, 6.908, 14.482], [5.646, 9.647, 14.455], [5.652, 2.764, 13.212], [0.0, 0.0, 13.212], [4.239, 5.528, 13.212], [2.826, 8.292, 13.212], [1.413, 11.056, 13.212], [1.413, 4.146, 12.526], [2.826, 1.382, 12.526], [0.0, 6.91, 12.526], [5.652, 9.674, 12.526], [4.239, 12.438, 12.526], [0.393, 1.92, 11.289], [1.806, 12.976, 11.289], [6.045, 4.684, 11.289], [4.632, 7.448, 11.289], [3.219, 10.212, 11.289], [3.846, 3.608, 11.289], [5.259, 0.844, 11.289], [2.433, 6.372, 11.289], [1.02, 9.136, 11.289], [6.672, 11.9, 11.289], [2.12, 2.764, 11.285], [3.532, 0.0, 11.285], [0.706, 5.528, 11.285], [6.358, 8.292, 11.285], [4.946, 11.056, 11.285], [5.652, 2.764, 11.285], [0.0, 0.0, 11.285], [4.239, 5.528, 11.285], [2.826, 8.292, 11.285], [1.413, 11.056, 11.285], [1.413, 4.146, 10.032], [2.826, 1.382, 10.032], [0.0, 6.91, 10.032], [5.652, 9.674, 10.032], [4.239, 12.438, 10.032], [4.239, 5.528, 9.371], [5.652, 2.764, 9.371], [2.826, 8.292, 9.371], [1.413, 11.056, 9.371], [0.0, 0.0, 9.371], [3.219, 3.302, 8.047], [4.632, 0.538, 8.047], [1.806, 6.066, 8.047], [0.393, 8.83, 8.047], [6.045, 11.594, 8.047], [6.672, 4.99, 8.047], [1.02, 2.226, 8.047], [5.259, 7.754, 8.047], [3.846, 10.518, 8.047], [2.433, 13.282, 8.047], [4.946, 4.146, 8.116], [6.358, 1.382, 8.116], [3.532, 6.91, 8.116], [2.12, 9.674, 8.116], [0.706, 12.438, 8.116], [1.413, 4.146, 8.116], [2.826, 1.382, 8.116], [0.0, 6.91, 8.116], [5.652, 9.674, 8.116], [4.239, 12.438, 8.116], [4.239, 5.528, 7.0], [5.652, 2.764, 7.0], [2.826, 8.292, 7.0], [1.413, 11.056, 7.0], [0.0, 0.0, 7.0]]}, "structure_after_dft": {"cell_A": [[7.065, 0.0, 0.0], [0.0, 13.82, 0.0], [0.0, 0.0, 27.321]], "symbols": ["Ge", "Ge", "S", "S", "Ge", "Ge", "S", "S", "Ge", "Ge", "S", "S", "Ge", "Ge", "S", "S", "Ge", "Ge", "S", "S", "Ge", "Ge", "S", "S", "O", "O", "O", "O", "O", "O", "O", "O", "O", "O", "O", "O", "O", "O", "O", "Ru", "Ru", "Ru", "Ru", "Ru", "Ru", "Ru", "Ru", "Ru", "Ru", "O", "O", "O", "O", "O", "O", "O", "O", "O", "O", "O", "O", "O", "O", "O", "O", "O", "O", "O", "O", "Ru", "Ru", "Ru", "Ru", "Ru", "Ru", "Ru", "Ru", "Ru", "Ru", "O", "O", "O", "O", "O", "O", "O", "O", "O", "O", "O", "O", "O", "O", "O", "O", "O", "O", "O", "O", "Ru", "Ru", "Ru", "Ru", "Ru", "Ru", "Ru", "Ru", "Ru", "Ru", "O", "O", "O", "O", "O"], "positions_A": [[6.165, -0.576, 17.377], [7.65, 1.909, 20.11], [5.829, 0.456, 19.46], [7.63, 2.434, 17.845], [5.831, 3.976, 17.158], [7.46, 6.597, 19.561], [5.813, 5.07, 19.978], [7.263, 7.094, 17.004], [5.622, 8.82, 17.152], [7.557, 11.258, 20.279], [5.911, 9.6, 19.454], [7.854, 11.908, 17.984], [9.365, -0.0, 17.419], [11.123, 2.071, 19.94], [9.485, 0.297, 19.818], [10.953, 2.55, 17.628], [9.186, 4.049, 17.136], [11.018, 6.541, 20.13], [9.259, 4.994, 19.308], [11.075, 7.281, 17.889], [9.197, 8.7, 17.324], [11.238, 11.223, 19.973], [9.488, 9.873, 20.211], [11.286, 12.228, 16.962], [5.751, 2.863, 15.626], [-0.126, -0.026, 15.859], [4.152, 5.444, 15.604], [2.824, 8.35, 15.662], [1.505, 11.072, 15.544], [4.623, 0.553, 14.5], [6.025, 11.569, 14.5], [3.243, 3.276, 14.44], [1.81, 6.075, 14.464], [0.394, 8.842, 14.465], [1.045, 2.194, 14.509], [2.427, 13.268, 14.488], [6.713, 4.988, 14.496], [5.271, 7.706, 14.494], [3.872, 10.484, 14.447], [6.354, 1.39, 14.446], [0.685, 12.392, 14.456], [4.952, 4.176, 14.397], [3.541, 6.879, 14.446], [2.126, 9.698, 14.396], [2.834, 1.362, 14.373], [4.228, 12.413, 14.486], [1.459, 4.145, 14.494], [0.024, 6.905, 14.454], [5.653, 9.644, 14.458], [5.652, 2.764, 13.203], [0.0, 0.0, 13.203], [4.239, 5.528, 13.203], [2.826, 8.292, 13.203], [1.413, 11.056, 13.203], [1.413, 4.146, 12.517], [2.826, 1.382, 12.517], [0.0, 6.91, 12.517], [5.652, 9.674, 12.517], [4.239, 12.438, 12.517], [0.393, 1.92, 11.286], [1.806, 12.976, 11.286], [6.045, 4.684, 11.286], [4.632, 7.448, 11.286], [3.219, 10.212, 11.286], [3.846, 3.608, 11.286], [5.259, 0.844, 11.286], [2.433, 6.372, 11.286], [1.02, 9.136, 11.286], [6.672, 11.9, 11.286], [2.12, 2.764, 11.287], [3.532, 0.0, 11.287], [0.706, 5.528, 11.287], [6.358, 8.292, 11.287], [4.946, 11.056, 11.287], [5.652, 2.764, 11.287], [0.0, 0.0, 11.287], [4.239, 5.528, 11.287], [2.826, 8.292, 11.287], [1.413, 11.056, 11.287], [1.413, 4.146, 10.035], [2.826, 1.382, 10.035], [0.0, 6.91, 10.035], [5.652, 9.674, 10.035], [4.239, 12.438, 10.035], [4.239, 5.528, 9.394], [5.652, 2.764, 9.394], [2.826, 8.292, 9.394], [1.413, 11.056, 9.394], [0.0, 0.0, 9.394], [3.219, 3.302, 8.067], [4.632, 0.538, 8.067], [1.806, 6.066, 8.067], [0.393, 8.83, 8.067], [6.045, 11.594, 8.067], [6.672, 4.99, 8.067], [1.02, 2.226, 8.067], [5.259, 7.754, 8.067], [3.846, 10.518, 8.067], [2.433, 13.282, 8.067], [4.946, 4.146, 8.131], [6.358, 1.382, 8.131], [3.532, 6.91, 8.131], [2.12, 9.674, 8.131], [0.706, 12.438, 8.131], [1.413, 4.146, 8.131], [2.826, 1.382, 8.131], [0.0, 6.91, 8.131], [5.652, 9.674, 8.131], [4.239, 12.438, 8.131], [4.239, 5.528, 7.033], [5.652, 2.764, 7.033], [2.826, 8.292, 7.033], [1.413, 11.056, 7.033], [0.0, 0.0, 7.033]]}}, {"contact_thickness": "12 planes", "contact_strains": [0.007, -0.0111], "area_A2": 97.64, "weight": 0.5, "values": {"electron_barrier_eV": 1.536, "hole_barrier_eV": 0.864, "work_function_of_slab_underside_eV": 5.476, "vacuum_level_change_on_adding_sheet_eV": -0.773, "rigid_work_of_separation_J_per_m2": 1.812, "spacing_between_outer_planes_A": 1.612}, "largest_force_eV_per_A": 0.036, "structure_from_learned_potential": {"cell_A": [[7.065, 0.0, 0.0], [0.0, 13.82, 0.0], [0.0, 0.0, 30.49]], "symbols": ["Ge", "Ge", "S", "S", "Ge", "Ge", "S", "S", "Ge", "Ge", "S", "S", "Ge", "Ge", "S", "S", "Ge", "Ge", "S", "S", "Ge", "Ge", "S", "S", "O", "O", "O", "O", "O", "O", "O", "O", "O", "O", "O", "O", "O", "O", "O", "Ru", "Ru", "Ru", "Ru", "Ru", "Ru", "Ru", "Ru", "Ru", "Ru", "O", "O", "O", "O", "O", "O", "O", "O", "O", "O", "O", "O", "O", "O", "O", "O", "O", "O", "O", "O", "Ru", "Ru", "Ru", "Ru", "Ru", "Ru", "Ru", "Ru", "Ru", "Ru", "O", "O", "O", "O", "O", "O", "O", "O", "O", "O", "O", "O", "O", "O", "O", "O", "O", "O", "O", "O", "Ru", "Ru", "Ru", "Ru", "Ru", "Ru", "Ru", "Ru", "Ru", "Ru", "O", "O", "O", "O", "O", "O", "O", "O", "O", "O", "O", "O", "O", "O", "O", "O", "O", "O", "O", "O", "Ru", "Ru", "Ru", "Ru", "Ru", "Ru", "Ru", "Ru", "Ru", "Ru", "O", "O", "O", "O", "O"], "positions_A": [[4.951, 12.36, 20.296], [6.763, 14.831, 23.317], [5.001, 13.282, 22.501], [6.832, 15.602, 21.08], [5.0, 17.05, 20.506], [6.93, 19.421, 23.449], [5.145, 18.103, 23.49], [7.048, 20.545, 20.11], [5.162, 22.119, 20.543], [6.916, 24.161, 23.135], [5.261, 22.448, 22.946], [6.722, 24.71, 20.835], [8.673, 12.29, 20.322], [10.283, 14.899, 22.794], [8.614, 13.372, 23.103], [10.109, 15.462, 20.213], [8.439, 17.138, 20.327], [10.326, 19.56, 23.474], [8.686, 17.923, 22.673], [10.688, 20.205, 21.167], [9.006, 21.531, 20.552], [10.475, 24.04, 23.259], [8.669, 22.543, 22.629], [10.459, 24.541, 20.988], [5.657, 2.829, 18.84], [-0.052, -0.081, 18.795], [4.321, 5.53, 18.737], [2.721, 8.28, 19.052], [1.493, 11.143, 18.812], [4.639, 0.546, 17.648], [6.055, 11.564, 17.617], [3.207, 3.317, 17.632], [1.786, 6.041, 17.676], [0.374, 8.842, 17.68], [1.048, 2.185, 17.672], [2.475, 13.281, 17.671], [6.697, 4.961, 17.616], [5.259, 7.744, 17.651], [3.884, 10.491, 17.685], [6.379, 1.345, 17.633], [0.707, 12.458, 17.571], [4.942, 4.17, 17.567], [3.524, 6.86, 17.626], [2.118, 9.683, 17.62], [2.855, 1.379, 17.65], [4.282, 12.44, 17.652], [1.407, 4.119, 17.623], [-0.006, 6.89, 17.667], [5.654, 9.652, 17.56], [5.652, 2.764, 16.38], [0.0, 0.0, 16.38], [4.239, 5.528, 16.38], [2.826, 8.292, 16.38], [1.413, 11.056, 16.38], [1.413, 4.146, 15.696], [2.826, 1.382, 15.696], [0.0, 6.91, 15.696], [5.652, 9.674, 15.696], [4.239, 12.438, 15.696], [0.393, 1.92, 14.456], [1.806, 12.976, 14.456], [6.045, 4.684, 14.456], [4.632, 7.448, 14.456], [3.219, 10.212, 14.456], [3.846, 3.608, 14.456], [5.259, 0.844, 14.456], [2.433, 6.372, 14.456], [1.02, 9.136, 14.456], [6.672, 11.9, 14.456], [2.12, 2.764, 14.46], [3.532, 0.0, 14.46], [0.706, 5.528, 14.46], [6.358, 8.292, 14.46], [4.946, 11.056, 14.46], [5.652, 2.764, 14.46], [0.0, 0.0, 14.46], [4.239, 5.528, 14.46], [2.826, 8.292, 14.46], [1.413, 11.056, 14.46], [1.413, 4.146, 13.23], [2.826, 1.382, 13.23], [0.0, 6.91, 13.23], [5.652, 9.674, 13.23], [4.239, 12.438, 13.23], [4.239, 5.528, 12.513], [5.652, 2.764, 12.513], [2.826, 8.292, 12.513], [1.413, 11.056, 12.513], [0.0, 0.0, 12.513], [3.219, 3.302, 11.29], [4.632, 0.538, 11.29], [1.806, 6.066, 11.29], [0.393, 8.83, 11.29], [6.045, 11.594, 11.29], [6.672, 4.99, 11.29], [1.02, 2.226, 11.29], [5.259, 7.754, 11.29], [3.846, 10.518, 11.29], [2.433, 13.282, 11.29], [4.946, 4.146, 11.282], [6.358, 1.382, 11.282], [3.532, 6.91, 11.282], [2.12, 9.674, 11.282], [0.706, 12.438, 11.282], [1.413, 4.146, 11.282], [2.826, 1.382, 11.282], [0.0, 6.91, 11.282], [5.652, 9.674, 11.282], [4.239, 12.438, 11.282], [4.239, 5.528, 10.031], [5.652, 2.764, 10.031], [2.826, 8.292, 10.031], [1.413, 11.056, 10.031], [0.0, 0.0, 10.031], [0.0, 6.91, 9.373], [1.413, 4.146, 9.373], [5.652, 9.674, 9.373], [4.239, 12.438, 9.373], [2.826, 1.382, 9.373], [6.045, 4.684, 8.047], [0.393, 1.92, 8.047], [4.632, 7.448, 8.047], [3.219, 10.212, 8.047], [1.806, 12.976, 8.047], [2.433, 6.372, 8.047], [3.846, 3.608, 8.047], [1.02, 9.136, 8.047], [6.672, 11.9, 8.047], [5.259, 0.844, 8.047], [0.706, 5.528, 8.116], [2.12, 2.764, 8.116], [6.358, 8.292, 8.116], [4.946, 11.056, 8.116], [3.532, 0.0, 8.116], [4.239, 5.528, 8.116], [5.652, 2.764, 8.116], [2.826, 8.292, 8.116], [1.413, 11.056, 8.116], [0.0, 0.0, 8.116], [0.0, 6.91, 7.0], [1.413, 4.146, 7.0], [5.652, 9.674, 7.0], [4.239, 12.438, 7.0], [2.826, 1.382, 7.0]]}, "structure_after_dft": {"cell_A": [[7.065, 0.0, 0.0], [0.0, 13.82, 0.0], [0.0, 0.0, 30.49]], "symbols": ["Ge", "Ge", "S", "S", "Ge", "Ge", "S", "S", "Ge", "Ge", "S", "S", "Ge", "Ge", "S", "S", "Ge", "Ge", "S", "S", "Ge", "Ge", "S", "S", "O", "O", "O", "O", "O", "O", "O", "O", "O", "O", "O", "O", "O", "O", "O", "Ru", "Ru", "Ru", "Ru", "Ru", "Ru", "Ru", "Ru", "Ru", "Ru", "O", "O", "O", "O", "O", "O", "O", "O", "O", "O", "O", "O", "O", "O", "O", "O", "O", "O", "O", "O", "Ru", "Ru", "Ru", "Ru", "Ru", "Ru", "Ru", "Ru", "Ru", "Ru", "O", "O", "O", "O", "O", "O", "O", "O", "O", "O", "O", "O", "O", "O", "O", "O", "O", "O", "O", "O", "Ru", "Ru", "Ru", "Ru", "Ru", "Ru", "Ru", "Ru", "Ru", "Ru", "O", "O", "O", "O", "O", "O", "O", "O", "O", "O", "O", "O", "O", "O", "O", "O", "O", "O", "O", "O", "Ru", "Ru", "Ru", "Ru", "Ru", "Ru", "Ru", "Ru", "Ru", "Ru", "O", "O", "O", "O", "O"], "positions_A": [[4.949, 12.34, 20.315], [6.778, 14.823, 23.306], [5.02, 13.272, 22.495], [6.829, 15.562, 21.063], [4.952, 16.979, 20.5], [7.003, 19.503, 23.154], [5.252, 18.152, 23.38], [7.048, 20.511, 20.135], [5.13, 22.103, 20.594], [6.888, 24.174, 23.111], [5.246, 22.404, 22.993], [6.715, 24.653, 20.799], [8.654, 12.262, 20.328], [10.286, 14.877, 22.737], [8.638, 13.351, 23.146], [10.086, 15.372, 20.176], [8.445, 17.101, 20.329], [10.387, 19.539, 23.45], [8.738, 17.881, 22.634], [10.683, 20.188, 21.154], [8.992, 21.525, 20.551], [10.477, 24.017, 23.279], [8.659, 22.558, 22.63], [10.455, 24.543, 21.013], [5.648, 2.823, 18.836], [-0.076, -0.082, 18.761], [4.318, 5.542, 18.696], [2.7, 8.264, 19.037], [1.511, 11.154, 18.788], [4.636, 0.546, 17.629], [6.066, 11.567, 17.606], [3.216, 3.311, 17.632], [1.784, 6.039, 17.663], [0.382, 8.843, 17.665], [1.034, 2.181, 17.659], [2.475, 13.281, 17.66], [6.698, 4.956, 17.614], [5.255, 7.743, 17.657], [3.873, 10.487, 17.676], [6.365, 1.354, 17.611], [0.712, 12.465, 17.56], [4.953, 4.166, 17.564], [3.507, 6.871, 17.622], [2.116, 9.677, 17.615], [2.849, 1.376, 17.615], [4.282, 12.437, 17.651], [1.413, 4.116, 17.615], [-0.01, 6.884, 17.645], [5.66, 9.654, 17.536], [5.652, 2.764, 16.369], [0.0, 0.0, 16.369], [4.239, 5.528, 16.369], [2.826, 8.292, 16.369], [1.413, 11.056, 16.369], [1.413, 4.146, 15.683], [2.826, 1.382, 15.683], [0.0, 6.91, 15.683], [5.652, 9.674, 15.683], [4.239, 12.438, 15.683], [0.393, 1.92, 14.454], [1.806, 12.976, 14.454], [6.045, 4.684, 14.454], [4.632, 7.448, 14.454], [3.219, 10.212, 14.454], [3.846, 3.608, 14.454], [5.259, 0.844, 14.454], [2.433, 6.372, 14.454], [1.02, 9.136, 14.454], [6.672, 11.9, 14.454], [2.12, 2.764, 14.456], [3.532, 0.0, 14.456], [0.706, 5.528, 14.456], [6.358, 8.292, 14.456], [4.946, 11.056, 14.456], [5.652, 2.764, 14.456], [0.0, 0.0, 14.456], [4.239, 5.528, 14.456], [2.826, 8.292, 14.456], [1.413, 11.056, 14.456], [1.413, 4.146, 13.222], [2.826, 1.382, 13.222], [0.0, 6.91, 13.222], [5.652, 9.674, 13.222], [4.239, 12.438, 13.222], [4.239, 5.528, 12.517], [5.652, 2.764, 12.517], [2.826, 8.292, 12.517], [1.413, 11.056, 12.517], [0.0, 0.0, 12.517], [3.219, 3.302, 11.287], [4.632, 0.538, 11.287], [1.806, 6.066, 11.287], [0.393, 8.83, 11.287], [6.045, 11.594, 11.287], [6.672, 4.99, 11.287], [1.02, 2.226, 11.287], [5.259, 7.754, 11.287], [3.846, 10.518, 11.287], [2.433, 13.282, 11.287], [4.946, 4.146, 11.286], [6.358, 1.382, 11.286], [3.532, 6.91, 11.286], [2.12, 9.674, 11.286], [0.706, 12.438, 11.286], [1.413, 4.146, 11.286], [2.826, 1.382, 11.286], [0.0, 6.91, 11.286], [5.652, 9.674, 11.286], [4.239, 12.438, 11.286], [4.239, 5.528, 10.035], [5.652, 2.764, 10.035], [2.826, 8.292, 10.035], [1.413, 11.056, 10.035], [0.0, 0.0, 10.035], [0.0, 6.91, 9.395], [1.413, 4.146, 9.395], [5.652, 9.674, 9.395], [4.239, 12.438, 9.395], [2.826, 1.382, 9.395], [6.045, 4.684, 8.067], [0.393, 1.92, 8.067], [4.632, 7.448, 8.067], [3.219, 10.212, 8.067], [1.806, 12.976, 8.067], [2.433, 6.372, 8.067], [3.846, 3.608, 8.067], [1.02, 9.136, 8.067], [6.672, 11.9, 8.067], [5.259, 0.844, 8.067], [0.706, 5.528, 8.135], [2.12, 2.764, 8.135], [6.358, 8.292, 8.135], [4.946, 11.056, 8.135], [3.532, 0.0, 8.135], [4.239, 5.528, 8.135], [5.652, 2.764, 8.135], [2.826, 8.292, 8.135], [1.413, 11.056, 8.135], [0.0, 0.0, 8.135], [0.0, 6.91, 7.036], [1.413, 4.146, 7.036], [5.652, 9.674, 7.036], [4.239, 12.438, 7.036], [2.826, 1.382, 7.036]]}}], "notes_on_the_results": {"notes": ["a bond in the sheet has changed by over 10%, so the barriers only say where the free sheet's edges would lie"]}, "run_times": ["starting structure from the learned potential PET-MAD, 2 runs (114 to 144 atoms): 112 to 133 s each on 16 vCPUs (AMD EPYC).", "r²SCAN+rVV10 relaxation in our DFT code, 2 runs (114 to 144 atoms): 430 to 655 s each on 60 vCPUs (AMD EPYC).", "r²SCAN+rVV10 single point in our DFT code, 2 runs (114 to 144 atoms): 114 to 143 s each on 60 vCPUs (AMD EPYC).", "r²SCAN+rVV10 single points on the whole and its two parts in our DFT code, 2 runs (114 to 144 atoms): 161 to 451 s each on 60 vCPUs (AMD EPYC)."]}